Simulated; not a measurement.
{"what": "Modifying a surface, as before an etch: S replaced by F, on a monolayer of MoS₂", "coverage": "2 exchanges in the cell, which is 1.4 per nm², or 1/8 for each (1×1) cell of the unreconstructed face", "series": "The coverage changes, through 2, 4, 8, 12 and 16 in the cell.", "method": "Plane-wave PAW DFT in our DFT code, with a smooth cutoff centred on 570 eV, a Γ-centred 3×3 mesh, a dipole correction, and Gaussian smearing of 0.02 eV, extrapolated to zero. Slabs and gases were relaxed in r²SCAN+rVV10. RPBE, rev-vdW-DF2 and HSE06 are single points on the r²SCAN+rVV10 structures and lattice, and of those only rev-vdW-DF2 has dispersion. The cell keeps the untreated lattice, so a modified layer can be strained. Energies have no zero-point, thermal or spin–orbit terms, and none is a barrier. Each slab's energy had a search for lower electronic states, spin-polarised ones included (a lighter one in HSE06). Each gas is the lowest of a few shapes, in each functional's own lowest spin, which needn't be the measured ground state.", "starting_surface": "Mo₁₆S₃₂, over 139.5 Å². The sheet has the bulk crystal's lattice, and its lowest plane of atoms is held.", "search": "Basin hopping with short anneals, on the learned potentials PET-MAD-XS and PET-MAD-S (1.6), which have no spin, tried 9,217 structures, with the added atoms on the surface, in its bonds and beneath it. The lowest structures with other added elements were also tried here, first on a learned potential. The structure shown was missed by this coverage's own search, and made from the lowest with another element in the added one's place. The surface's own atoms could move, but none was added or lost beyond the exchange, which fixes only the net composition. A structure didn't count if a molecule had come off, if two like added atoms had bonded, if one lay among the held atoms, or if it stood over 6 Å above the starting top. DFT calculated 5 of them and relaxed 5, with PET-MAD-S choosing the optimiser's steps. The lowest in this cell needn't be the real surface's form, nor one that it can reach.", "known_errors": "This surface's values haven't been checked against measurements. On elemental metals, r²SCAN+rVV10 overbound 14 measured adatoms by a mean 12% of their bonds (0.41 eV), and RPBE erred by 5%. Against nine measured enthalpies of reactions among main-group gases, the bare electronic energies were off by a mean 2% (0.16 eV) in r²SCAN+rVV10, 8% in RPBE, 5% in rev-vdW-DF2 and 2% in HSE06. Against four of tungsten's fluorides, which also lack spin–orbit coupling, r²SCAN+rVV10 overbound by a mean 7% (0.9 eV). Removal energies haven't been checked against measurements, and aren't etch rates. They can jump by several eV between coverages, with how well the hole heals. Of about 1,600 whose remaining atoms another calculation also reached, a fifth were over 10% lower with the rest in its lowest known form. RPBE's removal energies can be far below the others'. In one test each on Si, TiN and HfO₂, relaxing the slabs in RPBE at its own volume raised them by 1, 5 and 19% (up to 0.65 eV), which closed under a fifth of that difference. A second search, twice as hard and from another seed, ended over 0.05 eV a cell above or below the first in 3 of 78 plain overlayers, and in 33 of 76 rebuilt layers. Those 33 differed by a median 3% of the mean reaction energy (0.04 eV), and four by over 10%. On the same structures and one k-point, VASP differed from our DFT code by a mean 0.7% in both 173 reaction energies (0.01 eV) and 100 removal energies (0.03 eV).", "lowest_structure_in_r²SCAN+rVV10": "The added atoms lie on the surface, and break none of its back bonds.", "reaction_energies_eV (negative is downhill)": [{"reaction": "S(surface) + HF(g) + 1/2 H₂(g) → F(surface) + H₂S(g)", "mean_from_the_starting_surface": {"r²SCAN+rVV10": 1.98, "RPBE": 1.95, "rev-vdW-DF2": 2.24, "HSE06": 2.13}, "methods_on_its_sign": "they agree"}, {"reaction": "S(surface) + 1/2 F₂(g) → F(surface) + 1/2 S₂(g)", "mean_from_the_starting_surface": {"r²SCAN+rVV10": -0.01, "RPBE": 0.02, "rev-vdW-DF2": 0.3, "HSE06": 0.17}, "methods_on_its_sign": "too near zero to tell"}], "taking_off_an_atom": {"about": "The energy to take one atom of the surface into the gas, alone or with ligands from within 5 Å. PET-MAD-S ranked up to 12 unlike atoms that have enough within that reach, mostly with only their own and the nearest others, and DFT relaxed what the easiest of those left behind. That had no further search, so each value is an upper bound on its reaction's energy in this cell. A lone atom was taken from a modified site. Bonds and moves are net changes, since a like atom can drop into the hole. Only these products were tried.", "from_the_starting_surface": [{"leaves_as": "S(g)", "its_unpaired_electrons_in_r²SCAN+rVV10": 2, "energy_eV": {"r²SCAN+rVV10": 6.11, "RPBE": 5.17, "rev-vdW-DF2": 6.06, "HSE06": 5.93}, "methods_on_the_sign": "they agree", "bonds_cut": {"Mo–S": 3}, "atoms_tried": 1, "largest_move_of_the_rest_Å": 0.07}]}, "the_modified_layer": {"about": "All in r²SCAN+rVV10, as means over each group. For the surface's own atoms, two numbers are the values before and after the modification. Bonds are judged by distance. A back bond joins two of the starting surface's atoms, other than H and terminal groups, and counts as broken once it's 25% longer or another atom has gone into it. ICOHP (more negative for a stronger covalent bond, and not a bond energy) and the bond order ICOBI come from our DFT code's own, still provisional projection, and compare only between bonds of the same elements. Bader's charges are left out where their basins are in doubt. Löwdin's depend on the projection, and show only trends.", "added_atoms": [{"atoms": "2 F, bonded to 3 Mo", "height_over_those_Å": 1.32, "Bader_charge_e": -0.72, "Löwdin_charge_e": -0.49, "F–Mo": {"length_Å": 2.282, "range_Å": [2.17, 2.5], "ICOHP_eV": -1.84, "ICOBI": 0.23}}], "lowest_and_highest_added_atom_over_the_starting_top_Å": [-0.28, -0.28], "mean_distance_to_the_nearest_like_added_atom_Å": {"F": 3.48}, "the_surface's_atoms": [{"atoms": "4 Mo, bonded to 1 F of the added atoms", "rise_Å": -0.01, "Bader_charge_e": [1.33, 1.39], "change_of_Löwdin_charge_e": 0.12, "size_of_the_Hirshfeld_moment_μB": [0, 0.08], "back_bonds_an_atom": {"before": 6.0, "kept": 5.0, "lost_in_the_exchange": 1.0}, "kept_back_bonds": {"to": "S", "length_Å": [2.403, 2.394], "ICOHP_eV": [-3.46, -3.55], "ICOBI": [0.652, 0.677]}}, {"atoms": "1 Mo, bonded to 2 F of the added atoms", "rise_Å": -0.11, "Bader_charge_e": [1.33, 1.3], "change_of_Löwdin_charge_e": 0.09, "size_of_the_Hirshfeld_moment_μB": [0, 1.29], "back_bonds_an_atom": {"before": 6.0, "kept": 4.0, "lost_in_the_exchange": 2.0}, "kept_back_bonds": {"to": "S", "length_Å": [2.403, 2.343], "ICOHP_eV": [-3.46, -3.84], "ICOBI": [0.652, 0.709]}}], "broken_back_bonds_in_the_cell": 0, "the_cell's_net_and_summed_absolute_moments_μB": {"after": [2.0, 2.0]}}, "levels_eV": {"about": "The edges are the highest filled and lowest empty levels on the mesh, from the vacuum over the top face.", "edges": {"r²SCAN+rVV10": {"before": {"whole_slab": [-6.16, -4.4]}, "after": {"whole_slab": [-4.97, -4.52]}}, "HSE06": {"before": {"whole_slab": [-6.38, -4.23]}, "after": {"whole_slab": [-5.34, -4.33]}}}, "rise_of_the_vacuum_level_over_the_held_atoms'_potential": {"r²SCAN+rVV10": 0.04, "RPBE": 0.04, "rev-vdW-DF2": 0.04, "HSE06": 0.04}}, "other_structures": {"others_that_r²SCAN+rVV10_relaxed_to_within_0.01_to_0.2_eV_a_cell": 2, "some_with_other_sites_or_bonds (which needn't be the next lowest)": [{"r²SCAN+rVV10_energy_above_this_one_eV_a_cell": 0.35, "added_atoms": "1 F bonded to 2 Mo; 1 F bonded to 3 Mo. Broken bonds of the surface's own: 0."}]}, "structure": {"about": "Relaxed in r²SCAN+rVV10, in Cartesian Å, and without its 0 deepest atoms.", "cell": [[12.693, 0.0, 0.0], [-6.346, 10.992, 0.0], [0.0, 0.0, 23.0]], "added": ["F 8.09 6.30 4.84", "F 4.61 6.30 4.84"], "others": ["S 6.35 9.10 5.14", "S 11.11 0.91 5.13", "S 0.00 9.16 5.12", "S 1.58 0.91 5.12", "S -1.60 6.42 5.12", "S 9.51 3.67 5.12", "S 7.94 0.92 5.12", "S 1.61 6.41 5.12", "S 3.19 9.13 5.12", "S 3.18 3.67 5.12", "S 4.75 0.91 5.12", "S 6.35 3.72 5.12", "S -3.19 9.13 5.12", "S 0.00 3.67 5.12", "Mo 6.35 1.84 3.58", "Mo 4.76 10.07 3.57", "Mo 0.00 7.33 3.57", "Mo -4.76 10.07 3.57", "Mo 1.59 10.07 3.57", "Mo 9.53 1.84 3.57", "Mo -1.59 10.07 3.57", "Mo -1.59 4.59 3.57", "Mo 3.17 1.83 3.57", "Mo 1.59 4.59 3.56", "Mo 0.00 1.83 3.56", "Mo 3.17 7.31 3.55", "Mo -3.17 7.31 3.55", "Mo 7.94 4.56 3.55", "Mo 4.75 4.56 3.55", "Mo 6.35 7.43 3.45", "S 7.93 6.41 2.01", "S 7.93 0.92 2.01", "S 6.35 3.67 2.01", "S 4.76 6.41 2.01", "S 9.52 3.67 2.01", "S -1.59 6.41 2.01", "S 0.00 9.16 2.01", "S 3.17 9.16 2.01", "S 1.59 6.41 2.01", "S -3.17 9.16 2.01", "S 6.35 9.16 2.01", "S 3.17 3.67 2.01", "S 4.76 0.92 2.01", "S 11.10 0.92 2.01", "S 0.00 3.67 2.01", "S 1.59 0.92 2.00"]}, "run_times": ["r²SCAN+rVV10 relaxation of the starting surface in our DFT code, with other functionals' single points (48 atoms): 445 s on 16 vCPUs (AMD EPYC).", "r²SCAN+rVV10 relaxations of a gas in our DFT code, with other functionals' single points, 6 runs (1 to 3 atoms): 29 to 1,851 s each on 8 vCPUs (AMD EPYC).", "relaxations with the treatment undone, on the learned potential PET-MAD-S (1.6): 40 s on 16 vCPUs (Intel Xeon 6975P-C).", "r²SCAN+rVV10 relaxations of the surfaces that products leave behind, in our DFT code, with other functionals' single points (47 atoms): 593 s on 16 vCPUs (AMD EPYC).", "HSE06 single points in our DFT code, from r²SCAN+rVV10's states, 2 runs (47 to 48 atoms): 46 to 60 s each on one H100.", "basin hopping on the learned potentials PET-MAD-XS and PET-MAD-S (1.6), 2 runs (48 atoms): 745 to 903 s each on 16 vCPUs (AMD EPYC).", "r²SCAN+rVV10 relaxations of a coverage's candidates in our DFT code, with other functionals' single points, 2 runs (48 atoms): 2,502 to 7,261 s each on 16 vCPUs (AMD EPYC, Intel Xeon 6975P-C).", "relaxations with a learned potential, and not DFT (48 atoms): 1 s on one shared H100.", "a look for atoms to remove, on the learned potential PET-MAD-S (1.6): 1 s on 16 vCPUs (Intel Xeon 6975P-C)."]}